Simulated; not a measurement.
{"formula": "Ni2Pt2SnSi", "space_group": "P4mm", "property": "Mössbauer parameters", "of": {"nucleus": "119Sn"}, "method": {"name": "r²SCAN", "program": "dft", "known_error": "In our tests its isomer shifts missed 27 measured ones by 0.12 mm/s on average, and its splittings were typically a quarter off, and too large for tin(II)."}, "notes": ["The parameters are for atoms at rest. Velocities are for the γ ray of 23.87 keV. The splitting has the sign of eQVzz, for the excited level's tabulated quadrupole moment Q of −132 mb (Stone, IAEA, INDC(NDS)-0833, 2021).", "The isomer shift is against CaSnO₃ or SnO₂, from the density at the nucleus by a straight line that is fitted to the measured shifts of 27 sites. How well it ranks similar crystals hasn't been tested.", "Spin–orbit coupling is left out, which can move the gradients at and beside Pt and Sn. In our tests it moved some heavy elements' by next to nothing, and Bi's in Bi₂Se₃ by over half."], "structure": {"cell": {"a": 3.647, "c": 6.473}, "sites": [["Ni", "2c", 0.5, 0, 0], ["Pt", "1a", 0, 0, 0.3092], ["Pt", "1b", 0.5, 0.5, 0.5718], ["Sn", "1a", 0, 0, 0.7212], ["Si", "1b", 0.5, 0.5, 0.2134]], "relaxed_in": "r²SCAN", "starting_structure": "a calculated one from the Open Quantum Materials Database"}, "values": {"sites": {"Sn": {"isomer_shift_mm_per_s": 1.41, "quadrupole_splitting_mm_per_s": 0.56, "Vzz_1e21_V_per_m2": -6.76, "asymmetry": 0, "Vzz_axis": "along c (towards a neighbouring Pt)"}}}, "ground_state": {"method": "r²SCAN", "program": "dft", "energy_above_hull_meV_per_atom": 118, "magnetic_order": "none"}, "notes_on_the_results": {"notes": ["By Löwdin's projections, Sn's valence shell holds 1.42 s and 2.98 p electrons, of which the p orbital along the axis of Vzz holds 1.04 electrons, and the two across it 0.97 each on average. These counts move charge from anions to cations, so they compare only between sites with like neighbours, and to about 0.03 electron. In our tests an imbalance of under 0.2 electron followed the gradient poorly. In a few test crystals an s electron was worth about +3.6 mm/s of shift, and a p electron −0.4."]}, "run_times": {"this_property": ["r²SCAN single point with electric field gradients (6 atoms, 4,356 k-points): 14 s on 16 vCPUs (AMD EPYC).", "r²SCAN single point with electric field gradients (6 atoms, 2,250 k-points): 80 s on 4 vCPUs (Intel Xeon).", "r²SCAN single point (6 atoms, 980 k-points): 51 s on 4 vCPUs (Intel Xeon).", "Together these used 12 vCPU-minutes."]}}